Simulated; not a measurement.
{"material": "amorphous SiO₂/largely crystalline HfO₂ with an oxide layer of 75% Yb and 25% Sr", "family": "dipole layers between amorphous silica and largely crystalline hafnia", "design": {"dopant": "Yb", "codopant": "Sr", "share": 25}, "added_cations_1e14_per_cm2": {"Sr": 1.81, "Yb": 5.44}, "method": "Learned potentials made this structure. NEP89 quenched the two films, and PET-MAD relaxed them, and then, with every mass set to 25 u, melted the middle of the stack at 5000 K, held it at 3200 K for 4.5 ps, cooled it to 1400 K in 9 ps and then to 100 K, and relaxed it. r²SCAN in VASP at 420 eV (PAW, Γ point, dipole correction) then relaxed it for up to 12 steps, towards 0.12 eV/Å. Atoms tagged 0 stayed where the potentials put them, and those tagged 2 moved as one body. A threshold shift is the vacuum step of a blank, which is the same stack with a layer of HfO₂, less this stack's. The learned potential is poor for open 4f shells, so it melted Lu in place of Yb, and only the DFT relaxation tells the two apart. There Yb is trivalent, with its 4f electrons held in the core, so their levels are left out of the gap. Our DFT code has no PAW file of Eu, Gd or Yb with 4f in the core, so VASP calculated these cells. The undoped ones are our DFT code's.", "check_against_measurements": "This method missed its check: for six elements, differences between mean shifts were 0.32 V off, where 0.25 was allowed and predicting no change gives 0.44. That supports a large change's direction, and not its size. The other quantities are unchecked. Measured with Sr alone, in other stacks: the most negative of five caps of unknown dose (Kirsch et al., Applied Physics Letters, 2008), whose shifts were 0.25 to 0.6 V in size (Sivasubramani et al., VLSI Symposium 2007). No measured shift was compared for Yb.", "limits": "There is no silicon channel, gate metal or fixed charge, and the layer was put at the interface by hand. The potentials have no explicit long-range electrostatics. PET-MAD's energies favour large dipoles more than r²SCAN's do, so it probably exaggerates differences between layers. The slab's free faces can set its gap. The melt's height is fixed by an assumed volume for each oxide, which the added thickness mostly repeats.", "note": "This is one small glass. Its step scatters from glass to glass by 0.6 to 1.2 V, depending on the layer, so only the mean of many is a prediction. A state's shares are of its weight inside VASP's PAW spheres, and another division would give other shares.", "zero_of_the_shifts": "The blank only adds HfO₂ to HfO₂, which should shift nothing, yet its vacuum step lies 0.26 ± 0.05 V from that of the stack with no layer, for an unknown cause. So the zero of these shifts is unsure by about that much, and those from the blank were mostly more negative than the measured ones.", "threshold_shift_of_all_cells_V": {"mean": -0.468, "standard_error": 0.078, "cells": 127, "mean_from_the_stack_with_no_layer": -0.205}, "r2SCAN": {"vacuum_step_hafnia_less_silica_eV": 0.001, "slab_gap_eV": 3.958, "highest_filled_state_shares": {"O": 0.95, "Si": 0.0, "Hf": 0.05, "Yb": 0.0, "Sr": 0.0}, "lowest_empty_state_shares": {"O": 0.44, "Si": 0.19, "Hf": 0.13, "Yb": 0.23, "Sr": 0.02}, "threshold_shift_V": -0.969, "largest_force_left_eV_per_angstrom": 0.271, "dopants": {"Sr": {"effective_coordination_number": 6.99, "oxygen_bond_angstrom": 2.622, "share_of_its_oxygens_on_Si": 0.53, "share_of_its_oxygens_on_Hf": 0.47}, "Yb": {"effective_coordination_number": 5.23, "oxygen_bond_angstrom": 2.208, "share_of_its_oxygens_on_Si": 0.64, "share_of_its_oxygens_on_Hf": 0.48}}, "Si_O_Si_bridges": 40, "oxygens_on_one_Si": 16, "O_O_bonds": 0}, "structure_from_the_learned_potentials": {"cell_angstrom": [10.5, 10.5, 29.0], "elements": "O O O Si O O Si O O Si Si Si O O Si Si O Si O Si O Si Si Si O O Si O Si O O O Si Si O O Si O O Si O O Si O O O O O O O O O O Si O Si Si O O Si O O O O O O O O Si O O O O Hf Hf O O O O O O O O Hf Hf O O Hf O O O Hf O O O O Hf Hf O O O O Hf O Hf O O O Hf O Hf Hf O O O O O Hf Hf Hf O O O Hf Hf O O Hf O Hf O O O Hf O Hf O O O O Hf O Hf O Yb Yb Yb O Sr O O O Sr O O O Yb O O Yb Yb O O", "tags": "0110111100111100010000100000110111010111101111010000110011100111100010102121122122212112121111111122221112222122121112211221221112222211211222111111111111111111111", "positions_angstrom": [[9.99, 1.163, 5.297], [7.477, 3.703, 10.158], [7.056, 1.129, 10.804], [6.334, 0.602, 7.087], [10.343, 8.334, 9.277], [9.62, 4.948, 11.754], [8.804, 2.549, 13.779], [8.569, 9.56, 10.646], [8.33, 4.993, 7.79], [7.31, 4.896, 9.054], [0.2, 1.804, 9.191], [4.597, 8.392, 9.883], [9.817, 7.994, 12.11], [0.228, 2.961, 10.284], [10.016, 8.405, 7.678], [2.273, 7.023, 6.907], [2.165, 5.665, 6.009], [6.302, 7.136, 10.947], [5.89, 4.426, 8.373], [10.462, 2.546, 6.086], [2.137, 4.033, 8.079], [7.879, 7.685, 5.864], [4.388, 1.596, 12.52], [8.198, 4.75, 6.173], [9.816, 9.944, 7.177], [5.176, 10.099, 6.535], [4.969, 8.501, 6.757], [7.59, 0.715, 6.069], [6.893, 2.68, 11.265], [7.167, 6.305, 9.863], [8.616, 7.689, 7.301], [7.743, 2.877, 12.597], [0.445, 4.322, 11.165], [10.061, 8.844, 10.78], [2.608, 6.528, 8.432], [1.522, 3.907, 12.341], [9.007, 10.452, 5.852], [8.408, 8.586, 17.229], [3.535, 4.592, 10.256], [7.945, 0.292, 9.747], [10.065, 0.246, 16.542], [3.49, 7.952, 6.313], [6.354, 6.333, 13.911], [0.964, 9.701, 11.299], [9.307, 1.04, 9.436], [5.273, 2.748, 11.627], [8.546, 9.016, 5.1], [2.06, 2.04, 15.883], [6.987, 0.029, 8.452], [0.841, 7.789, 6.956], [8.214, 6.169, 5.33], [1.482, 3.083, 5.726], [3.269, 0.855, 11.534], [8.99, 9.614, 16.08], [6.249, 7.796, 6.019], [5.566, 3.624, 6.974], [2.423, 5.127, 9.264], [6.954, 6.997, 12.42], [1.536, 0.854, 9.434], [2.477, 4.132, 6.494], [10.492, 2.224, 7.669], [4.036, 5.026, 18.0], [6.067, 8.779, 10.633], [3.277, 9.289, 10.055], [4.665, 6.944, 10.712], [5.664, 2.043, 7.287], [4.088, 3.887, 6.346], [4.992, 8.235, 8.346], [2.278, 10.475, 10.58], [6.736, 4.058, 5.926], [1.082, 5.41, 10.139], [9.41, 3.754, 5.743], [3.428, 0.371, 21.886], [8.659, 0.221, 19.702], [2.015, 5.628, 22.371], [10.212, 1.46, 19.288], [2.02, 5.632, 20.216], [8.636, 2.129, 23.85], [8.638, 9.125, 23.852], [2.06, 3.312, 18.128], [0.9, 0.378, 22.086], [6.151, 3.879, 22.086], [0.578, 9.129, 23.898], [8.212, 7.564, 19.349], [9.932, 0.377, 23.478], [9.835, 3.751, 14.229], [2.168, 0.29, 17.843], [2.016, 9.128, 22.371], [7.652, 5.533, 14.488], [8.637, 5.629, 23.853], [4.777, 0.436, 19.228], [2.738, 10.356, 15.904], [7.364, 9.172, 20.233], [7.83, 2.565, 15.117], [1.525, 7.173, 17.749], [4.701, 10.15, 16.077], [0.923, 7.424, 19.546], [3.319, 3.621, 16.641], [8.679, 7.372, 21.893], [3.386, 9.125, 23.844], [8.68, 0.373, 21.895], [0.578, 2.129, 23.899], [2.925, 0.296, 19.75], [2.017, 8.57, 15.515], [8.721, 4.343, 16.032], [6.152, 0.38, 22.085], [3.427, 3.875, 21.888], [0.899, 3.878, 22.083], [4.68, 7.378, 23.472], [10.0, 5.885, 15.815], [7.268, 9.129, 22.378], [2.014, 2.129, 22.37], [9.952, 3.3, 17.147], [5.826, 2.128, 23.899], [5.156, 3.546, 19.605], [6.141, 7.675, 14.78], [9.849, 8.917, 19.529], [4.679, 0.377, 23.471], [9.932, 3.877, 23.477], [0.568, 1.71, 17.539], [7.251, 5.73, 20.151], [0.901, 7.377, 22.085], [6.153, 7.379, 22.087], [3.13, 4.021, 19.743], [4.68, 3.877, 23.472], [5.826, 5.627, 23.9], [5.451, 0.725, 13.357], [1.39, 6.565, 15.848], [2.545, 4.978, 15.475], [7.266, 2.129, 22.377], [3.385, 2.126, 23.841], [3.386, 5.629, 23.842], [0.579, 5.627, 23.897], [9.932, 7.377, 23.477], [2.376, 2.154, 20.281], [6.026, 5.249, 18.64], [3.429, 7.373, 21.886], [7.474, 1.984, 20.209], [7.361, 4.289, 17.588], [8.677, 3.876, 21.895], [7.267, 5.628, 22.379], [5.826, 9.13, 23.899], [6.018, 1.835, 18.774], [7.428, 0.627, 18.05], [0.832, 8.954, 13.648], [9.611, 6.108, 13.445], [3.644, 4.504, 12.311], [3.546, 2.613, 13.462], [7.501, 9.504, 13.044], [9.764, 1.306, 13.452], [1.072, 6.844, 13.823], [5.059, 2.468, 16.86], [9.305, 3.92, 19.61], [6.417, 7.157, 18.12], [9.538, 8.828, 14.749], [2.088, 9.061, 20.233], [1.288, 2.276, 13.858], [7.522, 10.177, 15.455], [5.091, 5.475, 13.477], [6.089, 1.266, 15.399], [6.273, 8.671, 16.613], [9.776, 6.301, 19.302], [2.006, 0.229, 14.029]]}, "structure_after_r2SCAN": {"cell_angstrom": [10.5, 10.5, 29.0], "elements": "O O O Si O O Si O O Si Si Si O O Si Si O Si O Si O Si Si Si O O Si O Si O O O Si Si O O Si O O Si O O Si O O O O O O O O O O Si O Si Si O O Si O O O O O O O O Si O O O O Hf Hf O O O O O O O O Hf Hf O O Hf O O O Hf O O O O Hf Hf O O O O Hf O Hf O O O Hf O Hf Hf O O O O O Hf Hf Hf O O O Hf Hf O O Hf O Hf O O O Hf O Hf O O O O Hf O Hf O Yb Yb Yb O Sr O O O Sr O O O Yb O O Yb Yb O O", "tags": "0110111100111100010000100000110111010111101111010000110011100111100010102121122122212112121111111122221112222122121112211221221112222211211222111111111111111111111", "positions_angstrom": [[9.99, 1.163, 5.297], [7.466, 3.621, 10.06], [7.069, 1.108, 10.839], [6.334, 0.602, 7.087], [10.342, 8.314, 9.251], [9.311, 5.01, 11.564], [8.522, 2.615, 13.716], [8.512, 9.512, 10.604], [8.33, 4.993, 7.79], [7.31, 4.896, 9.054], [0.152, 1.786, 9.18], [4.532, 8.407, 9.863], [9.79, 7.89, 11.998], [0.118, 2.933, 10.278], [10.016, 8.405, 7.678], [2.273, 7.023, 6.907], [2.165, 5.665, 6.009], [6.215, 7.13, 10.938], [5.89, 4.426, 8.373], [10.462, 2.546, 6.086], [2.137, 4.033, 8.079], [7.879, 7.685, 5.864], [4.205, 1.793, 12.39], [8.198, 4.75, 6.173], [9.816, 9.944, 7.177], [5.176, 10.099, 6.535], [4.969, 8.501, 6.757], [7.59, 0.715, 6.069], [6.757, 2.685, 11.178], [7.096, 6.291, 9.873], [8.616, 7.689, 7.301], [7.455, 3.011, 12.57], [0.163, 4.375, 11.044], [10.0, 8.81, 10.733], [2.608, 6.528, 8.432], [1.112, 4.044, 12.339], [9.007, 10.452, 5.852], [8.194, 8.793, 17.006], [3.205, 4.745, 10.515], [7.922, 0.279, 9.752], [9.804, 0.368, 16.169], [3.49, 7.952, 6.313], [6.158, 6.461, 13.931], [0.872, 9.711, 11.251], [9.285, 0.987, 9.399], [5.141, 2.715, 11.372], [8.546, 9.016, 5.1], [1.729, 2.068, 15.691], [6.987, 0.029, 8.452], [0.841, 7.789, 6.956], [8.214, 6.169, 5.33], [1.482, 3.083, 5.726], [3.107, 0.914, 11.495], [8.733, 9.7, 15.778], [6.249, 7.796, 6.019], [5.566, 3.624, 6.974], [2.275, 5.152, 9.288], [6.816, 7.038, 12.429], [1.484, 0.844, 9.372], [2.477, 4.132, 6.494], [10.492, 2.224, 7.669], [3.587, 5.062, 17.785], [5.987, 8.793, 10.636], [3.214, 9.31, 10.03], [4.582, 6.957, 10.671], [5.664, 2.043, 7.287], [4.088, 3.887, 6.346], [4.992, 8.235, 8.346], [2.194, 10.485, 10.547], [6.736, 4.058, 5.926], [0.799, 5.402, 9.941], [9.41, 3.754, 5.743], [2.772, 0.276, 21.675], [8.081, 0.067, 19.48], [1.359, 5.532, 22.16], [9.624, 1.269, 18.974], [1.43, 5.53, 20.019], [7.98, 2.034, 23.64], [7.982, 9.03, 23.641], [1.677, 3.288, 17.902], [0.244, 0.283, 21.875], [5.495, 3.784, 21.875], [-0.078, 9.034, 23.687], [7.685, 7.388, 19.502], [9.276, 0.282, 23.267], [9.562, 3.81, 14.151], [1.736, 0.301, 17.649], [1.36, 9.032, 22.16], [7.45, 5.619, 14.458], [7.981, 5.534, 23.642], [4.171, 0.399, 19.129], [2.442, 10.403, 15.761], [6.738, 9.109, 20.031], [7.571, 2.647, 15.069], [1.125, 7.123, 17.621], [4.383, 10.218, 15.958], [0.393, 7.316, 19.364], [2.961, 3.616, 16.438], [8.023, 7.277, 21.682], [2.73, 9.03, 23.633], [8.024, 0.278, 21.684], [-0.079, 2.034, 23.688], [2.319, 0.226, 19.59], [1.75, 8.584, 15.43], [8.447, 4.436, 15.934], [5.496, 0.285, 21.874], [2.77, 3.78, 21.677], [0.242, 3.782, 21.872], [4.023, 7.282, 23.262], [9.831, 5.906, 15.658], [6.612, 9.034, 22.168], [1.358, 2.034, 22.16], [9.59, 3.345, 17.09], [5.169, 2.033, 23.688], [4.613, 3.503, 19.376], [5.949, 7.794, 14.801], [9.251, 8.787, 19.535], [4.023, 0.282, 23.26], [9.276, 3.782, 23.266], [0.172, 1.716, 17.362], [6.655, 5.577, 20.022], [0.245, 7.282, 21.874], [5.496, 7.284, 21.877], [2.613, 3.963, 19.549], [4.023, 3.782, 23.261], [5.17, 5.532, 23.689], [5.204, 0.911, 13.306], [1.191, 6.568, 15.71], [2.346, 4.979, 15.171], [6.61, 2.034, 22.167], [2.728, 2.031, 23.63], [2.73, 5.534, 23.632], [-0.077, 5.532, 23.686], [9.275, 7.282, 23.266], [1.743, 2.096, 20.06], [5.553, 5.257, 18.385], [2.772, 7.278, 21.675], [6.907, 1.837, 19.967], [6.976, 4.396, 17.38], [8.02, 3.781, 21.684], [6.611, 5.533, 22.169], [5.17, 9.035, 23.688], [5.41, 1.756, 18.618], [6.696, 0.488, 17.727], [0.658, 8.927, 13.527], [9.421, 6.094, 13.339], [3.09, 4.894, 12.627], [3.303, 2.816, 13.283], [7.182, 9.649, 12.875], [9.471, 1.386, 13.306], [0.962, 6.808, 13.681], [4.664, 2.522, 16.726], [8.771, 3.789, 19.442], [6.122, 7.156, 18.028], [9.294, 8.862, 14.487], [1.468, 8.991, 20.034], [0.996, 2.267, 13.681], [7.284, 10.294, 15.191], [4.867, 5.627, 13.52], [5.841, 1.319, 15.364], [6.075, 8.864, 16.652], [9.244, 6.19, 19.14], [1.76, 0.242, 13.88]]}, "run_times": ["melt and quench of 2 cells with the learned potential PET-MAD, 64 runs (163 atoms): 2,283 to 5,986 s each on 4 vCPUs (AMD EPYC, Intel Xeon).", "r²SCAN relaxation in VASP, 127 runs (163 atoms): 1,312 to 5,011 s each on 16 vCPUs (AMD EPYC, Intel Xeon).", "HSE06 single point in VASP, 4 runs (163 atoms): 970 to 1,998 s each on 16 vCPUs (AMD EPYC)."]}